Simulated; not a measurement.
{"formula": "ZnInGaO4", "space_group": "R3m", "property": "a dopant's or impurity's charge states, levels and formation energy", "of": {"defect": "Ti on Ga's site"}, "series": ["Guests on Ga's site in ZnInGaO4 (R3m)", "Ti on Ga's site in different crystals"], "results": {"r²SCAN": {"method": {"name": "r²SCAN supercell at one k-point, searched from several starting structures in PBEsol, corrected for its size, and set against HSE06's band edges, with the energies of the states that are stable or nearly so from a larger supercell of 175 atoms", "program": "VASP 6.6.1 for the supercells and the alignment of the band edges, and our DFT code for the host's permittivities, gap in HSE06 and competing phases, with our own scripts for the search, the relaxations and the size correction", "known_error": "As it's run here, against 45 measured levels of 3d metals on a site (19 in Si or Ge), this method was 0.21 eV off on average, or 17% of the gap (101% at worst), and mostly too high, where guessing mid-gap is 24% off. Any that it didn't find in the gap (8) count as at its edge. That missed our pass mark, since it often mistook the change from one guest to another. As it's run here, 30 levels of 3d metals were 0.19 eV from measured ones on average, or 22% of their mean depth, and mostly too high. Any that it didn't find in the gap (1) count as at its edge. The tests of the method as it's run here weren't blind: the calculation, and our rules for which values count, were refined after results on those cases had been seen, though nothing was fitted to them. With earlier builds and no larger supercell, a blind test passed our mark on 28 levels of Ti to Cu, nearly all in tetrahedral semiconductors, whose depths were 0.18 eV from measured ones on average (21% of the mean depth), though both in gaps of over 3.5 eV were 0.8 eV too high. Formation energies were checked only for 8 interstitial 3d metals in Si, and were 0.43 eV (16%) from measured ones on average, and mostly too low.", "formation_energies": "They are VASP's, all lowered by 0.11 eV, which is our DFT code's difference from it on single points at a charge of +1, each with its own elements. That is because VASP's PAW files here are lighter."}, "values": {"host_band_gap_in_HSE06_eV": 3.03, "stable_charges": [1, 0], "further_charges_may_be_stable": true, "transition_levels": [{"charges": "+1/0", "rests_on": "a hydrogen-like model with r²SCAN's band mass", "above_valence_band_eV": 3.0, "below_conduction_band_eV": 0.03, "kind": "shallow donor"}], "formation_energy_with_fermi_level_at_valence_band_top_eV": {"+1": -2.67, "0": 0.33}, "formation_energy_with_fermi_level_in_mid_gap_eV": -1.15, "growth_for_these_energies": {"favours_the_defect": "most", "chemical_potentials_from_elements_at_0_K_eV": {"Ti": -3.92, "Ga": -0.8}, "in_equilibrium_with": ["the phases into which the crystal would decompose, in its place", "solid InO from Alexandria", "solid ZnO from the Materials Project", "solid In₂O₃ from the Materials Project", "solid ZnGa₂O₄ from the Materials Project", "solid Zn₂Ti₃O₈ from the Materials Project"]}}, "bader_charges": {"method": "Bader's partition of r²SCAN's density in our DFT code, on VASP's structures and spins, in units of e. They are usually much smaller than formal charges.", "by_the_cell's_charge": {"+1": {"guest": 2.31, "atom_that_it_replaces": 1.99, "nearest_neighbours": [{"element": "O", "count": 5, "mean_charge": -1.28, "in_the_perfect_crystal": -1.33}]}}}, "second_code": {"method": "Our DFT code repeated the stable states in r²SCAN as single points on VASP's structures and spins, with its own PAW files and its own energies of the elements. It then searched each for a lower electronic state, with the spin free and the atoms held. The structures, the band edges, any change in a larger supercell and any hydrogen-like estimate are taken from the first calculation, so those aren't checked.", "formation_energy_from_the_elements_in_mid_gap": {"VASP_eV": -4.17, "dft_eV": -4.28, "difference_as_percent": -2.7}, "search_by_charge": {"+1": "It found no state more than 0.05 eV lower."}}}, "HSE06": {"method": {"name": "HSE06 supercell at one k-point, with the atoms relaxed from where r²SCAN left them after a search in PBEsol, and corrected for its size, with r²SCAN's changes of energy in a larger supercell of 175 atoms", "program": "Our DFT code, after the semilocal runs in VASP 6.6.1, with our own scripts for the search, the relaxations and the size correction", "known_error": "As it's run here, against 45 measured levels of 3d metals on a site (19 in Si or Ge), this method was 0.18 eV off on average, or 16% of the gap (101% at worst), where guessing mid-gap is 24% off. Any that it didn't find in the gap (7) count as at its edge. That missed our pass mark, since it often mistook the change from one guest to another. As it's run here, 30 levels of 3d metals were 0.18 eV from measured ones on average, or 21% of their mean depth. Any that it didn't find in the gap (5) count as at its edge. The tests of the method as it's run here weren't blind: the calculation, and our rules for which values count, were refined after results on those cases had been seen, though nothing was fitted to them."}, "values": {"host_band_gap_eV": 3.06, "stable_charges": [1, 0], "further_charges_may_be_stable": true, "transition_levels": [{"charges": "+1/0", "rests_on": "a hydrogen-like model with r²SCAN's band mass", "above_valence_band_eV": 3.03, "below_conduction_band_eV": 0.03, "kind": "shallow donor"}]}}, "DD-RSH-CAM": {"method": {"name": "DD-RSH-CAM supercell at one k-point, with the atoms relaxed from where r²SCAN left them after a search in PBEsol, and corrected for its size, with r²SCAN's changes of energy in a larger supercell of 175 atoms", "program": "Our DFT code, after the semilocal runs in VASP 6.6.1, with our own scripts for the search, the relaxations and the size correction", "known_error": "As it's run here, against 42 measured levels of 3d metals on a site (19 in Si or Ge), this method was 0.23 eV off on average, or 19% of the gap (89% at worst), where guessing mid-gap is 24% off. Any that it didn't find in the gap (7) count as at its edge. That missed our pass mark, since it often mistook the change from one guest to another. It gave no value for 3 more. As it's run here, 27 levels of 3d metals were 0.44 eV from measured ones on average, or 51% of their mean depth. We count that as a miss. Any that it didn't find in the gap (7) count as at its edge. It gave no value for 3 more, which may be the harder ones. The tests of the method as it's run here weren't blind: the calculation, and our rules for which values count, were refined after results on those cases had been seen, though nothing was fitted to them."}, "values": {"host_band_gap_eV": 4.49, "stable_charges": [1, 0], "further_charges_may_be_stable": true, "transition_levels": [{"charges": "+1/0", "above_valence_band_eV": 4.36, "below_conduction_band_eV": 0.12}]}}}, "agreement": "The functionals r²SCAN, HSE06 and DD-RSH-CAM agree that this defect can turn positive (a donor level), and that it is stable at a charge of +1 and 0. A level counts here however deep it is, and needn't dope the crystal. Further charges may be stable in each. The one level that can be compared is (+1/0): r²SCAN, HSE06 and DD-RSH-CAM put it 99%, 99% and 97% of the way up their gaps, and differ by 2% of the gap. In r²SCAN and HSE06 it is taken as shallow, with a hydrogen-like model's depth. These results aren't independent: the hybrids start from r²SCAN's structures and spins, or from each other's, and try no other charge, and r²SCAN takes HSE06's band edges.", "formation_energy_from_the_elements_in_mid_gap": {"about": "The guest comes from its element at 0 K, and any atom that it replaces returns to its own, so no compound limits their chemical potentials. The Fermi level is in the middle of HSE06's gap, and each method has its own lowest charge there. The elements have r²SCAN's structures and magnetic orders in each method, but for weak moments and moves worth under 0.05 eV, and any change that r²SCAN found in a larger supercell is added in each. Unless it's noted otherwise, the r²SCAN and rev-vdW-DF2 values are VASP's, shifted by our DFT code's difference from it on single points in r²SCAN. The HSE06 value comes from the same code and supercells as its levels, with no dispersion forces. The rev-vdW-DF2 value comes from single points in VASP on r²SCAN's structures and spins, at each charge within 0.5 eV of the lowest in r²SCAN. HSE06's and rev-vdW-DF2's formation energies haven't been checked against measurements. HSE06's value rests on elemental Ti, and a hybrid is poorly suited to a metal with partly filled d bands.", "r²SCAN": {"program": "VASP, shifted towards our DFT code", "charge": 1, "energy_eV": -4.28}, "HSE06": {"program": "our DFT code", "charge": 1, "energy_eV": -4.34, "by_charge_with_fermi_level_at_valence_band_top_eV": {"+1": -5.87}}, "rev-vdW-DF2": {"program": "VASP, shifted towards our DFT code", "charge": 1, "energy_eV": -4.18}, "agreement": {"on_the_sign": "they agree", "spread_eV": 0.16, "spread_as_percent_of_the_mean_size": 4}}, "explaining_quantities": {"about": "These are for the first supercell, and the charges that came out stable, except those whose energy is only an estimate. Each functional relaxes from the last one's structure, and stops once it's predicted to gain under 8 meV more (16 in r²SCAN, after its first step), so distances may be a few hundredths of an Å off its own minimum, or still the last one's. One k-point can split bonds that should be equal, by as much as 6% for a soft centre in a narrow gap, and so a splitting of that size doesn't show a real distortion. A guest's move off its site may be false too. Orbitals are Kohn–Sham ones at the supercell's one k-point, which misses the band edges, and count from that functional's own valence-band top with no correction for the cell's charge, so they aren't transition levels. The nearest atoms needn't all be bonded.", "host_band_edges_on_r²SCAN's_structure_with_the_mean_potentials_aligned": {"r²SCAN": {"valence_band_top_eV": 0.0, "conduction_band_bottom_eV": 1.76}, "HSE06": {"valence_band_top_eV": -0.96, "conduction_band_bottom_eV": 2.07}}, "host_static_permittivity_in_r²SCAN_principal_values": [9.4, 9.4, 13.0], "r²SCAN": {"moments_and_shares": "within VASP's atomic spheres", "nearest_atoms_of_the_replaced_atom_Å": {"O": [1.91, 1.91, 1.91, 1.95, 1.97]}, "by_charge": {"+1": {"nearest_atoms_Å": {"O": [1.87, 1.87, 1.87, 1.96, 1.98]}, "guest_off_its_site_Å": 0.02, "largest_move_of_a_host_atom_Å": 0.06, "the_cell's_moment_μB": 0, "highest_filled_orbital": {"eV": -0.22, "percent_on_the_guest": 0}, "lowest_empty_orbital": {"eV": 2.71, "percent_on_the_guest": 6}}}}, "HSE06": {"moments_and_shares": "Hirshfeld's and Voronoi's, in our DFT code", "nearest_atoms_of_the_replaced_atom_Å": {"O": [1.91, 1.91, 1.91, 1.95, 1.97]}, "by_charge": {"+1": {"nearest_atoms_Å": {"O": [1.86, 1.86, 1.86, 1.94, 1.97]}, "guest_off_its_site_Å": 0.01, "largest_move_of_a_host_atom_Å": 0.06, "the_cell's_moment_μB": 0, "highest_filled_orbital": {"eV": -0.21, "percent_on_the_guest": 0}, "lowest_empty_orbital": {"eV": 4.03, "percent_on_the_guest": 2}}}}, "DD-RSH-CAM": {"moments_and_shares": "Hirshfeld's and Voronoi's, in our DFT code", "nearest_atoms_of_the_replaced_atom_Å": {"O": [1.91, 1.91, 1.91, 1.95, 1.96]}, "by_charge": {"+1": {"nearest_atoms_Å": {"O": [1.85, 1.85, 1.85, 1.93, 1.95]}, "guest_off_its_site_Å": 0.01, "largest_move_of_a_host_atom_Å": 0.06, "the_cell's_moment_μB": 0, "highest_filled_orbital": {"eV": -0.15, "percent_on_the_guest": 0}, "lowest_empty_orbital": {"eV": 5.51, "percent_on_the_guest": 2}}, "0": {"nearest_atoms_Å": {"O": [1.9, 1.98, 1.98, 2.03, 2.05]}, "guest_off_its_site_Å": 0.06, "largest_move_of_a_host_atom_Å": 0.09, "the_cell's_moment_μB": 1, "moment_on_the_guest_μB": 0.89, "highest_filled_orbital": {"eV": 2.45, "percent_on_the_guest": 75}, "lowest_empty_orbital": {"eV": 5.61, "percent_on_the_guest": 1}}}}}, "structure": {"host": {"relaxed_in": "r²SCAN", "relaxed_by": "our DFT code", "cell": {"a": 3.311, "c": 25.765}, "sites": [["Zn", "3a", 0, 0, 0], ["In", "3a", 0, 0, 0.2157], ["Ga", "3a", 0, 0, 0.4317], ["O", "3a", 0, 0, 0.0977], ["O", "3a", 0, 0, 0.3553], ["O", "3a", 0, 0, 0.5074], ["O", "3a", 0, 0, 0.9235]], "starting_structure": "a calculated one from the Materials Project"}, "defect_in_r²SCAN": {"supercell_vectors_Å": [[-4.966, -8.601, 0.0], [4.966, -8.601, 0.0], [-1.655, -4.779, 8.588]], "the_16_nearest_atoms_from_the_guest_by_charge_Å": {"+1": [["O", -1.62, 0.93, -0.02], ["O", 1.62, 0.93, -0.01], ["O", 0.0, -1.87, -0.01], ["O", 0.0, 0.0, 1.96], ["O", 0.0, 0.0, -1.98], ["Zn", 1.67, 0.96, -2.59], ["Zn", 0.0, -1.92, -2.59], ["Zn", -1.67, 0.96, -2.6], ["Ga", -1.66, 2.89, -0.01], ["Ga", -3.33, -0.01, -0.01], ["Ga", 1.66, 2.89, -0.01], ["Ga", -1.67, -2.88, -0.01], ["Ga", 1.68, -2.88, -0.01], ["Ga", 3.33, -0.01, -0.01], ["In", 0.0, -1.92, 3.05], ["In", 1.66, 0.96, 3.05]]}}}, "notes": {"on all the methods": ["Charges from +1 to −1 were calculated, in a supercell of 63 atoms whose images lie 9.9 Å apart. There, at one mean-value k-point, away from Γ, VASP relaxed 15 defect structures with PBEsol, and then, with r²SCAN, the best at each charge that the defect held. A relaxation stops, often at its first step in the second functional, once it is predicted to gain under 4 meV more in the first or 8 meV in the second (16 after its first step), and that gain is counted. One that runs out of steps may have up to 50 meV left. The size correction (after Kumagai and Oba) uses a static permittivity of 9.4 to 13.0 by axis. Of the structures in PBEsol, 4 began from random distortions, at a charge of +1. Where PBEsol left other forms near the best there, the lowest few were relaxed in r²SCAN too. That stage found no clearly lower state that is counted.", "Only the nearest neighbours are listed, so longer bonds may be left out.", "Every value leaves out spin–orbit coupling, which in r²SCAN narrows the host's gap by 0.02 eV (1%).", "The host was relaxed with its symmetry kept. On a coarser k-mesh that both codes took, VASP's gap with the supercell's PAW files differs from our DFT code's in HSE06 by −0.051 eV (−1.7%), and in DD-RSH-CAM by −0.065 eV (−1.5%). The conduction-band bottom is set by our DFT code's gap, so depths below it from VASP's cells would change by as much against VASP's own.", "DD-RSH-CAM's share of exact exchange comes from the electronic permittivity in r²SCAN, and wasn't made self-consistent. Fitted to the screening in the random-phase approximation on r²SCAN's bands, its inverse range is 1.45 Å⁻¹.", "The search can still miss a lower structure. In 91 settled defects of a random sample, twelve further random starting structures at each charge that they held lowered the least energy at some Fermi level by over 0.1 eV in 11, in r²SCAN's first supercell. The median of those falls was 0.4 eV (17% of the gap), and the largest 1.9 eV. Counting unstable charges too, 27 of 424 states fell by over 0.1 eV. This record's values include no such further random structures.", "To scale any error here, 0.1 eV is 3.3% of this crystal's gap in HSE06. The tests and other runs of ours that the methods' notes cite mostly used earlier builds of the programs."], "on r²SCAN": ["Aligned by the mean electrostatic potential, HSE06's valence-band top lies 0.96 eV below r²SCAN's, and its conduction-band bottom 0.32 eV above r²SCAN's, whose gap is 1.76 eV with the supercell's settings. Unless it is said below, a deep level stays put while those edges move, so its depth changes by that edge's shift.", "With r²SCAN, VASP also relaxed the states that are stable or nearly so in a larger supercell, of 175 atoms whose images lie 12.8 Å apart, and corrected them likewise. That changed their energies by +0.01 eV at +1. The results include those changes, while the structures are the first cell's. Any other charge takes the change of the nearest one that was repeated. Counting from the valence-band top, the first cell alone gave (+1/0) shallow, about 0.029 eV from the conduction-band bottom by a hydrogen-like model.", "The level (+1/0) is shallow: no deeper state of its electron was found by a search that began in PBEsol, and a hydrogen-like model with a calculated band mass of 0.23 free-electron masses binds it by roughly 0.029 eV.", "At a charge of +1, it has 5 O at 1.87 to 1.98 Å, where Ga had 5 O at 1.91 to 1.97 Å.", "These energies put the crystal 22 meV per atom above its competing phases of other formulas, which is within the functional's error, so it is taken as level with them, which narrows the chemical potentials' range or fixes them.", "Where Ti has a partly filled d or f shell, its levels are less sure, since r²SCAN misplaces such a shell. At a charge of −1 the extra electrons spread widely from each of the search's usual starting structures that settled in PBEsol, whose conduction band lies too low. So four distorted starting structures were relaxed again at a k-point where that band lies 1.12 eV higher. None gave a settled structure with those electrons localised in the gap. A DX centre isn't ruled out.", "O₂ is taken as no richer than at 1000 K and 1 bar, and all else is at 0 K. With the Fermi level less than 2.67 eV above the valence-band top its energy is below zero, so it would form until it had pushed the Fermi level back.", "HSE06 often makes so wide a gap too narrow, by a few tenths of an eV or, in the widest, by over 2 eV, so levels may lie further from one edge or both than is given, and one just inside the true gap may be missed. The edges' error also passes into the formation energies of charged states, and of those with a shallow or localised carrier.", "The chemical potentials rest on energies at 0 K in r²SCAN, by our DFT code, of the elements, the host and any competing phases, each relaxed within its symmetry and searched for lower magnetic states in small cells. Those phases were picked from lists of known and predicted crystals by earlier calculations and learned potentials' estimates, so one may have been missed. Unmeasured cells that seem to be only the host with a little of the guest weren't counted.", "The potentials depend on a compound of which our lists have no measured structure. If it isn't really so stable, the defect would usually cost less."], "on HSE06": ["Our DFT code then relaxed the perfect cell and two of the defect's structures in HSE06, on the same lattice. The perfect cell's atoms moved by up to 0.01 Å, which gained 0.02 eV, and the defect's structures were given the same moves beforehand. The valence-band top and the gap of 3.06 eV are HSE06's by our DFT code for the crystal's own cell, whose atoms were relaxed likewise, but on a k-mesh and with its symmetry kept. That widened the gap by 0.03 eV.", "At each structure's end our DFT code searched for a lower electronic state, with the net spin free. The atoms were held in that search, so it can miss a state that is lower only once they have moved. For the states that count it found none more than 0.03 eV lower.", "With r²SCAN, VASP also relaxed the states that are stable or nearly so in a larger supercell, of 175 atoms whose images lie 12.8 Å apart, and corrected them likewise. That changed their energies by +0.01 eV at +1. HSE06 wasn't run in that cell, and its energies at those charges are given the same changes. Any other charge takes the change of the nearest one that was repeated.", "As the Fermi level rises through the gap, the defect's charge goes from +1 to 0. (+1/0) is shallow: no deeper state of its electron was found, and a hydrogen-like model with a calculated band mass of 0.23 free-electron masses binds it by roughly 0.029 eV. No negative state was found to be stable in the gap.", "Counting from the valence-band top, the study from r²SCAN's energies, in HSE06's gap of 3.03 eV on r²SCAN's structure, has (+1/0) shallow, about 0.029 eV from the conduction-band bottom by a hydrogen-like model.", "At a charge of +1, it has 5 O at 1.86 to 1.97 Å, where Ga had 5 O at 1.91 to 1.97 Å.", "In HSE06 some of the charge is in a band at a charge of 0, so that state is left out.", "The defect's own relaxation in HSE06 gained 0.03 eV at +1.", "Where Ti has a partly filled d or f shell, its levels are less sure, since its starting structures and spins come from semilocal functionals, and a hybrid too can misplace such a shell. At a charge of −1 the extra electrons spread widely from each of the search's usual starting structures that settled in PBEsol, whose conduction band lies too low. So four distorted starting structures were relaxed again at a k-point where that band lies 1.12 eV higher. None gave a settled structure with those electrons localised in the gap. A DX centre isn't ruled out.", "These further numbers aren't settled. A state at a charge of 0 isn't counted, since some of the charge is in a band. If it is counted, then by HSE06's own states, at +1 and 0, (+1/0) lies 0.66 eV inside the conduction band. The energy of so spread an electron depends on the cell. At its one k-point, the perfect crystal's lowest empty level lies 0.99 eV above the conduction-band bottom, and the electron gains up to 0.18 eV by exchange with itself.", "A shallow level's depth isn't the hybrid's own, since the model takes the mass and permittivity that the study in r²SCAN used. HSE06 often makes so wide a gap too narrow, by a few tenths of an eV or, in the widest, by over 2 eV, so levels may lie further from one edge or both than is given, and one just inside the true gap may be missed."], "on DD-RSH-CAM": ["Our DFT code then relaxed the perfect cell and two of the defect's structures in DD-RSH-CAM, on the same lattice. The perfect cell's atoms moved by up to 0.02 Å, which gained 0.06 eV, and the defect's structures were given the same moves beforehand. The valence-band top and the gap of 4.49 eV are DD-RSH-CAM's by our DFT code for the crystal's own cell, whose atoms were relaxed likewise, but on a k-mesh and with its symmetry kept. That widened the gap by 0.06 eV. DD-RSH-CAM's share of exact exchange falls from 100% at short range to 24% at long range, which is the inverse of the crystal's electronic permittivity, and is half way between at 0.3 Å.", "At each structure's end our DFT code searched for a lower electronic state, with the net spin free. The atoms were held in that search, so it can miss a state that is lower only once they have moved. For the states that count it found none more than 0.03 eV lower.", "With r²SCAN, VASP also relaxed the states that are stable or nearly so in a larger supercell, of 175 atoms whose images lie 12.8 Å apart, and corrected them likewise. That changed their energies by +0.01 eV at +1. DD-RSH-CAM wasn't run in that cell, and its energies at those charges are given the same changes. Any other charge takes the change of the nearest one that was repeated.", "As the Fermi level rises through the gap, the defect's charge goes from +1 to 0. (+1/0) lies 4.36 eV above the valence-band top and 0.12 eV below the conduction-band bottom. No negative state was found to be stable in the gap.", "Counting from the valence-band top, the study from r²SCAN's energies, in HSE06's gap of 3.0 eV, has (+1/0) shallow, about 0.029 eV from the conduction-band bottom by a hydrogen-like model.", "At a charge of +1, it has 5 O at 1.85 to 1.95 Å, where Ga had 5 O at 1.91 to 1.96 Å. At a charge of 0, with one unpaired electron and 87% of the atoms' spin on one Ti, it has 5 O at 1.90 to 2.05 Å, where Ga had 5 O at 1.91 to 1.96 Å.", "The defect's own relaxation in DD-RSH-CAM gained 0.04 eV at +1 and 0.82 eV at 0.", "Where Ti has a partly filled d or f shell, its levels are less sure, since its starting structures and spins come from semilocal functionals, and a hybrid too can misplace such a shell. At a charge of −1 the extra electrons spread widely from each of the search's usual starting structures that settled in PBEsol, whose conduction band lies too low. So four distorted starting structures were relaxed again at a k-point where that band lies 1.12 eV higher. None gave a settled structure with those electrons localised in the gap. A DX centre isn't ruled out.", "In our tests on oxides of Zn, Cd or main-group metals, DD-RSH-CAM's gap was usually wider than the measured one, in nine of them by 0.7 eV on average. So this gap may be too wide, and levels may lie nearer one edge or both than is given."]}, "run_times": ["HSE06 single point, with a search for lower states, in our DFT code (63 atoms): 171 s on 8 vCPUs (AMD EPYC).", "HSE06 relaxation, with a search for lower states, in our DFT code (63 atoms): 124 s on 8 vCPUs (AMD EPYC).", "HSE06 band edges of the host in our DFT code (7 atoms): 11 s on 16 vCPUs (AMD EPYC).", "HSE06 relaxation of the host's own cell in our DFT code (7 atoms): 36 s on 8 vCPUs (AMD EPYC).", "HSE06 band edges of the host in our DFT code (7 atoms): 19 s on 8 vCPUs (AMD EPYC).", "HSE06 relaxation, with a search for lower states, in our DFT code (63 atoms): 16 s on one H100.", "HSE06 relaxation, with a search for lower states, in our DFT code (63 atoms): 19 s on one H200.", "DD-RSH-CAM single point, with a search for lower states, in our DFT code (63 atoms): 296 s on 8 vCPUs (AMD EPYC).", "DD-RSH-CAM relaxation, with a search for lower states, in our DFT code (63 atoms): 214 s on 8 vCPUs (AMD EPYC).", "DD-RSH-CAM band edges of the host in our DFT code (7 atoms): 19 s on 16 vCPUs (AMD EPYC).", "DD-RSH-CAM relaxation of the host's own cell in our DFT code (7 atoms): 60 s on 8 vCPUs (AMD EPYC).", "DD-RSH-CAM band edges of the host in our DFT code (7 atoms): 63 s on 8 vCPUs (Intel Xeon).", "DD-RSH-CAM relaxation, with a search for lower states, in our DFT code, 2 runs (63 atoms): 31 to 60 s each on one H200.", "HSE06 single point of a reference in our DFT code, 2 runs (2 to 4 atoms): 37 s each on 8 vCPUs (AMD EPYC).", "r²SCAN single point, with a search for lower states, in our DFT code, 2 runs (63 atoms): 29 to 30 s each on 8 vCPUs (AMD EPYC).", "r²SCAN single point of a reference in our DFT code, 2 runs (2 to 4 atoms): 4 to 6 s each on 8 vCPUs (AMD EPYC)."]}